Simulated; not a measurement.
{"formula": "La5Si3", "space_group": "P6_3/mcm", "property": "relaxed structure and formation energy", "method": {"name": "r²SCAN", "program": "dft", "known_error": "On alloys and other crystals with few anions or none in our tests, it missed measured formation enthalpies by 0.05 eV per atom and volumes by 1.5% on average. Its competing phases and elements may have used one too. Put on one zero, their energies agreed within 0.13 meV per atom in nine of ten, but about one magnetic run in fifty ended in another state."}, "notes": ["A learned potential took the relaxation's first steps, and DFT finished it. No distortion of lower symmetry was looked for, except any that an order of spins or orbitals brings, so the crystal may be unstable against one.", "The hull is built from a list of measured and predicted phases of these elements, in the same method. Most of those were relaxed by a learned potential and then loosely by DFT, which in a few left the potential's cell as it was.", "The states at the Fermi level are averaged over about 0.1 eV.", "A label such as La1 counts that element's sites, in the structure's order.", "The formation energy is relative to double hcp La and diamond Si.", "A real form can lie above another if it is made at high pressure or temperature. DFT can also misrank two forms, as r²SCAN puts rutile above anatase, and hcp Co above bcc.", "r²SCAN can give a metal moments that are too large, or that the real one lacks, and can choose the wrong order."], "caution": "Some of these results are doubtful; see the notes after them.", "values": {"formation_energy_eV_per_atom": -0.646, "energy_above_hull_meV_per_atom": 31, "cohesive_energy_eV_per_atom": 4.85, "band_gap_eV": 0.0, "states_at_fermi_level_per_eV_per_atom": 0.69, "unenhanced_sommerfeld_coefficient_mJ_per_K2_per_mol_of_atoms": 1.62, "density_g_per_cm3": 5.36, "volume_Å3_per_atom": 30.18, "magnetic_order": "ferromagnetic", "kind_of_order_is_decided_in_this_method": false, "net_moment_μB_per_formula_unit": 2.44, "dimensions_of_bonding": 3, "is_polar": false, "nearest_neighbours_Å": {"La–Si": 3.08}, "neighbours": {"La1": "6 Si at 3.29 Å and 8 La (2 at 3.40 and 6 at 3.79 Å)", "La2": "5 Si (2 at 3.08, 1 at 3.20 and 2 at 3.58 Å) and 4 La at 3.79 Å", "Si": "9 La at 3.08 to 3.58 Å"}, "shortest_distances_of_other_pairs_Å": {"Si–Si": 3.99}, "lowest_mixture_of_other_formulas": [{"formula": "La4Si3", "space_group": "I-43d", "share_of_atoms": 0.875, "formation_energy_eV_per_atom": -0.762, "structure_is_by_analogy": true}, {"formula": "La", "share_of_atoms": 0.125}], "energy_above_that_mixture_meV_per_atom": 21}, "measured": ["Measured on La5Si3 (I4/mcm): band gap 0 eV (a metal, no gap).", "Measured on La5Si3 (I4/mcm): density 5.828 g/cm³ (X-ray).", "Measured on La5Si3 (I4/mcm): volume 28.05 Å³/atom (diffraction)."], "structure": {"cell": {"a": 9.05, "c": 6.808}, "sites": [["La", "4d", "1/3", "2/3", 0], ["La", "6g", 0.2611, 0, 0.25], ["Si", "6g", 0.6147, 0, 0.25]], "relaxed_in": "r²SCAN", "before_relaxation": {"source": "a calculated one from the Materials Project", "space_group": "P6_3/mcm", "cell": {"a": 8.993, "c": 6.821}, "sites": [["La", "4d", "1/3", "2/3", 0], ["La", "6g", 0.2517, 0, 0.25], ["Si", "6g", 0.6093, 0, 0.25]]}}, "notes_on_the_results": {"notes": ["The crystal lies 31 meV per atom above another structure of this formula, a measured one (COD 1531377) in space group I4/mcm. That structure has a formation energy of −0.676 eV per atom and 28.2 Å³ per atom, and is listed with 16 atoms in its primitive cell. On its own mesh of k-points, that structure's gap is zero in r²SCAN.", "The relaxed crystal is itself among the listed phases, one from the Materials Project, and the Materials Project or the COD lists a sample in its space group.", "The magnetic order is undecided, since the lowest states are too close to rank with confidence."]}, "run_times": {"relaxation_and_ground_state": ["r²SCAN single point, 3 runs (16 atoms): from 30 s (150 k-points, light settings) to 46 s (36 k-points, spin-polarised) on 4 vCPUs, summing to 1.8 min.", "r²SCAN single point, 9 runs (spin-polarised): from 14 s (16 atoms, 150 k-points, light settings) to 2.4 min (32 atoms, 108 k-points, light settings) on 16 vCPUs (AMD EPYC), summing to 7.0 min.", "r²SCAN relaxation, 2 runs (16 atoms): 16 s (96 k-points, 7 steps) and 49 s (150 k-points, spin-polarised, 6 steps) on 16 vCPUs (AMD EPYC).", "r²SCAN single point (16 atoms, 150 k-points, spin-polarised, light settings): 83 s on 16 vCPUs (AMD EPYC).", "r²SCAN single point with band energies (16 atoms, 288 k-points, bands at 68 k-points, spin-polarised): 46 s on 16 vCPUs (AMD EPYC).", "Together these used 2.8 vCPU-hours."]}}